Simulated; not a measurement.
{"formula": "Sc3IrAl3Ge2", "space_group": "P-62m", "property": "Mössbauer parameters", "of": {"nucleus": "193Ir"}, "method": {"name": "r²SCAN", "program": "dft", "known_error": "These runs use's own PAW data, which differ from the ground state's."}, "notes": ["Spin–orbit coupling is left out, which can move the gradients at and beside Ir. In our tests it moved some heavy elements' by next to nothing, and Bi's in Bi₂Se₃ by over half."], "structure": {"cell": {"a": 6.665, "c": 4.074}, "sites": [["Sc", "3f", 0.4139, 0, 0], ["Ir", "1a", 0, 0, 0], ["Al", "3g", 0.7641, 0, 0.5], ["Ge", "2d", "1/3", "2/3", 0.5]], "relaxed_in": "r²SCAN", "starting_structure": "a calculated one from the Open Quantum Materials Database"}, "values": {"sites": {"Ir": {"isomer_shift_mm_per_s": 1.02, "quadrupole_splitting_mm_per_s": -0.23, "Vzz_1e21_V_per_m2": -1.5, "asymmetry": 0, "Vzz_axis": "along c"}}}, "ground_state": {"method": "r²SCAN", "program": "dft", "energy_above_hull_meV_per_atom": 0, "magnetic_order": "none"}, "notes_on_the_results": {"notes": ["The parameters are for atoms at rest. Velocities are for the γ ray of 73 keV. The splitting has the sign of eQVzz, for the ground level's tabulated quadrupole moment Q of +751 mb (Stone, IAEA, INDC(NDS)-0833, 2021).", "At Ir, a coarser mesh of k-points changes the quadrupole splitting by 0.03 mm/s.", "By Löwdin's projections in the DFT code, Ir's d orbitals hold 8.15 electrons, and dxy + dx²−y² − (dxz + dyz)/2 − dz² is +0.09, with z along the axis of Vzz. These counts move charge from anions to cations, so they compare only between sites with like neighbours, and to about 0.03 electron. A positive imbalance makes Vzz more positive, but uneven p orbitals, which aren't counted, often outweigh it.", "The isomer shift is against Ir metal, from the density at the nucleus by a straight line that is fitted to the measured shifts of 7 sites. So few sites make the known error itself unsure, and five of them are complex ions, which we calculated in salts of our own choice."]}, "run_times": {"this_property": ["r²SCAN single point with electric field gradients (9 atoms, 2,940 k-points): 36 s on 4 vCPUs (Intel Xeon).", "r²SCAN single point with electric field gradients on a coarser k-mesh as a check (9 atoms, 1,600 k-points): 55 s on 4 vCPUs (Intel Xeon).", "r²SCAN single point (9 atoms, 768 k-points): 24 s on 4 vCPUs (AMD EPYC).", "Together these used 7.7 vCPU-minutes."]}}